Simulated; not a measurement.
{"formula": "NbFeGa", "space_group": "Imma", "property": "optical response and colour of a metal", "method": {"name": "r²SCAN", "program": "dft", "known_error": "In our tests on 21 metals, its reflectance near 633 nm missed the measured one by 4 percentage points in the median, but by 19 to 28 in copper, TiN and AuAl₂, and in an earlier test by 38 in VN."}, "notes": ["The spectrum is that of independent particles, without local fields or spin–orbit coupling. The free electrons' damping isn't calculated, but taken as 0.1 eV. The transitions between bands are smeared by 0.1 eV, and their lifetimes, which would smooth peaks and dips, are left out.", "A reflectance is a flat surface's at normal incidence, and the colour is that of its mirror reflection in daylight. They and ε are means over polarisations. The film is free-standing and has that mean ε, and the sunlight is AM1.5G. The sphere is far smaller than the wavelength, and a value for a range is a mean over photon energy.", "These are the figures of the magnetic order that is given, and can change much with that order. The plasma energy and colour can be far off if the moments are false.", "The lowest plasmon is taken as the first energy at which ε₁ rises through zero with an ε₂ under 2, or under 5 if that zero is sharp. The strongest peak of energy loss can lie far higher. Over 8 eV ε₁ often grazes zero, so the plasmon can be many eV wide, and another zero could have counted. Its energy hasn't been tested against measurement.", "The remaining notes are on the crystal's structure and ground state.", "r²SCAN puts the magnetic metals Cr, Fe and Co too low in energy beside many of their compounds, so one that has been made can seem unstable, most of all where that element is among its competing phases.", "r²SCAN can give a metal moments that are too large, or that the real one lacks, and can choose the wrong order."], "structure": {"cell": {"a": 4.879, "b": 5.056, "c": 7.01}, "sites": [["Nb", "4e", 0, 0.25, 0.6264], ["Fe", "4c", 0.25, 0.25, 0.25], ["Ga", "4a", 0, 0, 0]], "relaxed_in": "r²SCAN", "starting_structure": "a calculated one from the Alexandria database"}, "values": {"unscreened_plasma_energy_of_free_electrons_eV": 3.62, "least_unscreened_plasma_energy_over_polarisations_eV": 3.51, "polarisation_of_plasmon_and_onset": "none, as they are those of the mean ε", "lowest_plasmon_eV": 18.87, "interband_onset_eV": null, "reflectance_percent": {"450 nm": 52, "550 nm": 53, "633 nm": 55, "650 nm": 56}, "permittivity_at_633_nm": {"ε1": 1.1, "ε2": 23}, "interband_ε2": {"0.5 eV": 54, "0.75 eV": 44, "1 eV": 38, "1.25 eV": 32, "1.5 eV": 29, "2 eV": 23, "3 eV": 17, "5 eV": 9.5}, "colour_CIELAB": {"L*": 78, "a*": 2, "b*": 1, "C*": 2}, "sunlight_absorbed_by_an_opaque_piece_percent": 43, "daylight_through_a_10_nm_film_percent": 22, "width_of_hyperbolic_range_eV": 0.0, "absorption_of_a_small_sphere_in_water_um2_per_um3": {"400 to 700 nm": 13, "700 to 1350 nm": 4.5}, "mean_interband_ε2_from_800_to_2500_nm": 39}, "ground_state": {"method": "r²SCAN", "program": "dft", "energy_above_hull_meV_per_atom": 22, "magnetic_order": "ferromagnetic"}, "notes_on_the_results": {"notes": ["The free electrons' plasma energy is 3.62 eV (3.5 along a, 3.8 along b and 3.5 along c). The mean ε₁ first rises through zero at 0.75 eV, but with an ε₂ of 47 that is too damped to count as a plasmon. The lowest zero that is sharp, or has little loss, is the plasmon at 18.87 eV.", "The mean ε₂ of the transitions between bands is already over 1 at 0.3 eV, the lowest energy that is looked at, so no onset is given. A clear window, in which it stays under 1 just above the plasmon, is looked for only where the plasmon lies under 5 eV.", "The absorption of a small sphere of it in water has no strong, clear peak between 0.5 and 5 eV, but rises to 53 μm² per μm³ by 5 eV. The sphere's plasmon needs ε₁ near −3.5 and a small ε₂.", "From 2.75 eV to 3.76 eV, ε₁ is negative for one polarisation and positive for another, and that is the widest of several such stretches. But to count as hyperbolic it has to be larger in size than ε₂ in both, and no such range is 0.05 eV wide. Within that stretch it comes nearest at 3.52 eV, where ε is 1.8 + 14i along a, 0.27 + 15i along b and −2.0 + 13i along c."]}, "run_times": {"this_property": ["r²SCAN single point with independent-particle optics (6 atoms, 1,024 k-points, 94 bands, k·p interpolation between the k-points, spin-polarised): 3.2 min on 4 vCPUs (AMD EPYC)."]}}